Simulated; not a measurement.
{"formula": "Na2SrWF8", "space_group": "Pmmm", "property": "band gap", "method": {"name": "HSE06, without phonons or spin–orbit coupling", "program": "dft", "known_error": "In our one test on a magnet of a 4d or 5d metal HSE06's gap was about 2 eV wider than the measured one, and in 44 magnetic insulators of 3d metals it missed by 0.7 eV on average."}, "notes": ["The least direct gap is taken within one spin.", "Excitations within a partly filled d shell can absorb light far below this gap.", "Spin–orbit coupling, which is left out, may change this gap.", "An atomic sphere holds only a third to three quarters of a 4d or 5d ion's spin.", "Coordinates of k are in the reciprocal axes of the conventional cell.", "The remaining notes are on the crystal's structure and ground state.", "The gap in r²SCAN+U may be too narrow, but a U on Mo or W can also open a gap in a crystal that is really a metal.", "The magnetic orders were compared without spin–orbit coupling, which is strong on W, and can change which is lowest.", "r²SCAN+U can choose the wrong magnetic order, or give one to a crystal that really has none."], "caution": "The crystal's structure or ground state is in some doubt; see the notes after the results.", "values": {"band_gap_eV": 3.08, "gap_type": "indirect", "valence_top_at": "zone-boundary point k = (0, 0.5, 0.5)", "conduction_bottom_at": "zone-boundary point k = (0.5, 0.5, 0)", "least_direct_gap_eV": 3.12, "least_direct_gap_at": "zone-boundary point k = (0.5, 0.5, 0)", "band_gap_with_spin_orbit_eV": null, "sizes_of_the_largest_moments_within_atomic_spheres_μB": {"W": 1.03}}, "structure": {"cell": {"a": 3.7, "b": 5.561, "c": 7.742}, "sites": [["Na", "2q", 0, 0, 0.2403], ["Sr", "1f", 0.5, 0.5, 0], ["W", "1h", 0.5, 0.5, 0.5], ["F", "2m", 0, 0.2364, 0], ["F", "2n", 0, 0.2955, 0.5], ["F", "4v", 0.5, 0.2748, 0.2923]], "relaxed_in": "r²SCAN+U (U = 3 eV on W)", "starting_structure": "a calculated one from the Alexandria database"}, "ground_state": {"method": "r²SCAN+U", "program": "dft", "energy_above_hull_meV_per_atom": 50, "band_gap_eV": 3.4, "band_gap_with_spin_orbit_eV": 3.42, "magnetic_order": "ferromagnetic", "kind_of_order_is_decided_in_this_method": false}, "notes_on_the_results": {"notes": ["Both edges belong to the majority spin.", "HSE06 with spin–orbit coupling isn't set up here for magnets. The change that the coupling makes in r²SCAN+U would leave a gap of 3.10 eV, but what it does to this partly filled shell there needn't hold in HSE06.", "The remaining notes are on the crystal's structure and ground state.", "The magnetic order is undecided, since the lowest states are too close to rank with confidence.", "The gap depends on the order: in r²SCAN+U and on the same k-points, another state, with opposed spins and no net moment, has a gap that is 0.11 eV wider.", "A U works against bonds between atoms of Mo or W, and favours moments in their place. In this crystal, atoms of Mo or W have moments, and their polyhedra share edges or faces. Not all such neighbours really bond. But if these do, their moments, their couplings and the gap may be false, and a form with shorter bonds may be more stable."]}, "run_times": {"this_property": ["HSE06 single point, 2 runs (12 atoms, 32 k-points, spin-polarised): 9 to 41 s each on 16 vCPUs.", "PBEsol+U single point, 2 runs (12 atoms, 16 k-points, spin-polarised): 7 to 8 s each on 4 vCPUs (Intel Xeon).", "PBEsol+U search for the lowest filling of the orbitals (12 atoms, 16 k-points, spin-polarised, light settings): 28 s on 4 vCPUs (Intel Xeon).", "Together these used 16 vCPU-minutes."]}}